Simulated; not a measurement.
{"formula": "RbGe2N3", "space_group": "Cmc2_1", "property": "spin–orbit splittings at the band edges", "method": {"name": "r²SCAN with spin–orbit coupling", "program": "dft", "known_error": "In our tests on 11 semiconductors with no atom heavier than tellurium, r²SCAN's split-off energies were typically 5% under the measured ones (in Carrier and Wei, arXiv:cond-mat/0403409), while its gaps are usually too narrow, and its spin splittings have had only one test against measurement (Sakano et al., arXiv:1205.3005)."}, "notes": ["The bands, and so the gap, were made self-consistent with spin–orbit coupling, with no atom moved.", "The remaining notes are on the crystal's structure and ground state.", "One of its competing phases is an azide, and r²SCAN makes azides too stable beside N₂. So an azide can seem stable though the real one would release energy by giving off N₂.", "The gap in r²SCAN is typically 20 to 30% too narrow, by our tests."], "structure": {"cell": {"a": 10.056, "b": 6.013, "c": 5.324}, "sites": [["Rb", "4a", 0, 0.1508, 0], ["Ge", "8b", 0.1745, 0.3606, 0.4897], ["N", "4a", 0, 0.3215, 0.509], ["N", "8b", 0.2415, 0.3833, 0.1575]], "relaxed_in": "r²SCAN", "starting_structure": "a calculated one from the Alexandria database"}, "values": {"r²SCAN_gap_without_the_coupling_eV": 1.8, "r²SCAN_gap_with_the_coupling_eV": 1.8, "valence_top_at": "Γ", "conduction_bottom_at": "Γ", "valence_spin_splitting_meV": 0, "valence_spin_splitting_coefficient_α_eV_Å": "under 0.05", "conduction_spin_splitting_meV": 0, "conduction_spin_splitting_coefficient_α_eV_Å": "under 0.05"}, "ground_state": {"method": "r²SCAN", "program": "dft", "energy_above_hull_meV_per_atom": 7, "magnetic_order": "none"}, "notes_on_the_results": {"notes": ["Without the coupling, neither edge is a threefold level that lies clear of the other bands, so no split-off energy is given.", "Spins at the valence edge: the band's two branches lie within 1 meV of each other. Near Γ they have no splitting that is linear in k, or one with a coefficient under 0.05 eV Å. The fit gives about 0.017, which is too small to be resolved here.", "Spins at the conduction edge: the band's two branches lie within 1 meV of each other. Near Γ they have no splitting that is linear in k, or one with a coefficient under 0.05 eV Å."]}, "run_times": {"this_property": ["r²SCAN+SOC single point with band energies (12 atoms, 72 k-points, with a search for the band edges over many further k-points): 41 s on 16 vCPUs (Intel Xeon)."]}}